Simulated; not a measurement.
{"formula": "KMnNpO6", "space_group": "P312", "property": "orbital make-up of the electronic states", "method": {"name": "r²SCAN+U (U = 1.7 eV on Mn and 1 eV on Np), with Löwdin's projections of the states", "program": "dft", "known_error": "We haven't tested it with a U on an f shell, and without a U another choice of orbitals often changes a share by 10 to 60% of itself, and typically moves a centre by 0.1 eV, or by 0.3 for an early metal's d and 0.7 for a metal's p."}, "notes": ["The DFT code projects the states on free atoms' orbitals, made orthogonal by Löwdin's method, and our own script averages over energy, so counts and shares are approximate.", "A shell's centre is the mean energy of the middle 80% of its filled states, over all its element's atoms, and its marks are the means around their 10% and 90% points. Its count includes its share of the bonds, so a formally empty shell has one too.", "What a shell has below the lowest energy that is counted, as in the 2s bands of N, O and F, is left out, so its count can be short.", "Energies are from the valence-band top, and states are counted down to −12 eV, or −17 for K 3p. A shell may have gaps between its marks, so its centre is a mean and needn't be a level. Weight in a distant band can pull a mark far out, and the centre too.", "The U lowers the filled states of the shell that it acts on and raises the empty ones, so these figures depend on its size.", "In reality the 5f states of Np are much changed by spin–orbit coupling and by correlation, which are left out, so their figures are only a rough guide.", "The shares of the highest filled and the lowest empty state are means over any states that are degenerate with them. Those within 0.3 eV can differ, since a flatter band nearby can outweigh that state.", "The rest of the states lies in shells that aren't named, such as most elements' outer s, or in no orbital, as between the atoms. Most metals' empty p shells aren't projected on, so their neighbours' counts and shares take in part of that weight.", "The d shell of Np is wide enough to take in part of the neighbours' states, so its weight in the filled states can be too high.", "The remaining notes are on the crystal's structure and ground state.", "In our tests on oxides, the gap in r²SCAN with a U missed measured ones by 0.5 eV on average, and was about as often too wide as too narrow.", "With spin–orbit coupling a gap in r²SCAN+U is usually too narrow, so it needn't be nearer the real one than the gap without.", "r²SCAN+U can choose the wrong magnetic order, or give one to a crystal that really has none."], "caution": "The crystal's structure or ground state is in some doubt; see the notes after the results.", "structure": {"cell": {"a": 5.244, "c": 5.911}, "sites": [["K", "1a", 0, 0, 0], ["Mn", "1d", "1/3", "2/3", 0.5], ["Np", "1f", "2/3", "1/3", 0.5], ["O", "6l", 0.0152, 0.3831, 0.6781]], "relaxed_in": "r²SCAN+U (U = 1.7 eV on Mn and 1 eV on Np)", "starting_structure": "a calculated one from the Alexandria database"}, "values": {"filled_shells": {"K 3p": {"electrons_per_atom": 6.0, "centre_eV": -11.02, "lower_mark_eV": -11.1, "upper_mark_eV": -11.0}, "Mn 3d": {"electrons_per_atom": 4.8, "centre_eV": -3.79, "lower_mark_eV": -5.2, "upper_mark_eV": -1.1}, "Np 6d": {"electrons_per_atom": 1.7, "centre_eV": -3.72, "lower_mark_eV": -5.0, "upper_mark_eV": -1.8}, "Np 5f": {"electrons_per_atom": 3.5, "centre_eV": -2.17, "lower_mark_eV": -3.9, "upper_mark_eV": -0.6}, "O 2p": {"electrons_per_atom": 4.6, "centre_eV": -2.52, "lower_mark_eV": -4.5, "upper_mark_eV": -0.6}}, "shares_within_0.3_eV_of_the_valence_band_top_percent": {"O 2p": 74, "Mn 3d": 11, "Np 5f": 9, "the rest": 6}, "shares_within_0.3_eV_of_the_conduction_band_bottom_percent": {"Np 5f": 94, "O 2p": 5, "the rest": 1}, "shares_of_the_highest_filled_state_percent": {"O 2p": 72, "Mn 3d": 18, "Np 5f": 4, "the rest": 6}, "shares_of_the_lowest_empty_state_percent": {"Np 5f": 96, "O 2p": 4}, "other_spins_edge_below_the_valence_band_top_eV": 0.29, "other_spins_edge_above_the_conduction_band_bottom_eV": 0.09, "top_and_bottom_have_opposite_spins": false}, "ground_state": {"method": "r²SCAN+U", "program": "dft", "energy_above_hull_meV_per_atom": 130, "magnetic_order": "ferromagnetic", "kind_of_order_is_decided_in_this_method": false}, "notes_on_the_results": {"notes": ["The highest energy at which K 3p holds most of the states is −10.91 eV, and the next band begins 5.30 eV above that.", "The remaining notes are on the crystal's structure and ground state.", "The magnetic order is undecided, since the lowest states are too close to rank with confidence."]}, "run_times": {"this_property": ["r²SCAN+U single point with density of states (9 atoms, 180 k-points, 1,440-point k-mesh for the density of states, spin-polarised): 42 s on 16 vCPUs (Intel Xeon)."]}}